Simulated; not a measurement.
{"material": "amorphous Hf₅₀W₂₇La₂₃ oxide", "nominal_atomic_percent": {"Hf": 15.85, "La": 7.29, "O": 68.3, "W": 8.56}, "how_its_cells_were_made": "The learned potential PET-MAD-S 1.6 cooled 6 melts of about 101 atoms (starting temperature 4200 to 4500 K) at 93 to 99 K/ps, with its pressure corrected to DFT's, to 45% of their starting temperature, and then to 300 K in a few ps. VASP, in r²SCAN+rVV10 without spin, then relaxed each glass's atoms and volume at 0 K. Springs kept the hot anions from pairing. So fast a quench leaves more disorder than a real glass has, and the composition may really crystallise or unmix.", "cell": "Number 2 of 6. One cell's values scatter about the glass's.", "atoms_in_the_cell": {"Hf": 16, "La": 6, "O": 68, "W": 9}, "structure": {"method": "A learned potential's quench, last relaxed in r²SCAN+rVV10 by our DFT code.", "cubic_cell_side_angstrom": 11.091, "positions_angstrom": {"Hf": [[3.97, 0.39, 8.46], [5.91, 1.84, 0.48], [6.95, 4.95, 6.44], [7.8, 1.99, 8.73], [4.46, 3.63, 9.03], [5.61, 6.97, 8.73], [6.69, 6.76, 3.25], [9.76, 3.3, 6.48], [6.05, 1.35, 6.04], [4.77, 4.81, 1.24], [6.9, 9.05, 6.25], [8.05, 6.63, 0.39], [9.55, 0.76, 0.46], [10.19, 10.53, 7.89], [1.79, 8.17, 7.94], [2.88, 6.66, 10.54]], "La": [[8.49, 3.66, 2.76], [2.91, 7.85, 2.77], [2.82, 1.14, 3.02], [6.94, 9.95, 2.73], [7.25, 9.87, 9.74], [9.46, 7.15, 7.94]], "O": [[9.87, 7.27, 5.54], [4.54, 11.01, 6.52], [7.62, 7.93, 1.78], [4.87, 0.53, 1.63], [9.98, 7.17, 0.25], [2.85, 10.59, 10.11], [5.19, 4.17, 5.58], [6.9, 0.47, 7.79], [0.62, 3.36, 7.1], [0.7, 0.61, 4.08], [8.59, 2.59, 10.9], [9.41, 9.77, 0.93], [0.19, 4.65, 9.44], [5.2, 8.03, 2.92], [5.15, 0.33, 10.14], [9.32, 2.46, 4.64], [2.41, 8.09, 5.93], [10.6, 4.58, 4.87], [7.36, 5.12, 4.47], [11.07, 2.21, 10.64], [6.18, 3.14, 2.02], [3.57, 7.23, 8.62], [1.05, 6.2, 7.4], [3.05, 5.9, 1.3], [10.09, 4.39, 0.95], [0.09, 8.91, 7.3], [9.98, 9.1, 9.52], [7.38, 8.16, 4.53], [3.57, 8.37, 0.23], [9.73, 1.42, 2.39], [5.75, 8.96, 8.18], [8.5, 9.3, 7.42], [1.2, 7.79, 9.87], [6.99, 6.91, 7.07], [2.8, 9.9, 7.63], [2.95, 10.13, 1.83], [4.8, 2.1, 7.71], [6.74, 2.38, 4.28], [6.88, 5.44, 1.44], [8.94, 5.03, 6.92], [9.22, 10.35, 3.89], [2.62, 4.74, 9.62], [4.91, 5.94, 10.51], [9.21, 6.12, 2.9], [4.39, 3.25, 0.02], [3.15, 4.2, 7.32], [9.55, 2.95, 8.51], [0.94, 8.47, 1.36], [0.33, 10.8, 0.06], [7.27, 7.47, 9.87], [4.39, 1.89, 4.71], [6.71, 10.76, 5.14], [5.76, 9.45, 0.51], [7.52, 2.86, 6.83], [3.18, 10.12, 4.3], [8.64, 5.21, 9.89], [3.78, 3.32, 2.73], [2.25, 1.48, 0.73], [0.68, 0.35, 8.67], [5.08, 5.31, 3.25], [6.32, 2.79, 9.74], [5.68, 4.99, 8.12], [7.5, 0.52, 0.74], [4.99, 8.39, 5.65], [9.99, 0.71, 6.22], [0.92, 6.78, 3.67], [9.02, 0.42, 9.44], [2.72, 1.91, 9.17]], "W": [[10.05, 0.74, 4.27], [4.09, 10.16, 0.42], [1.58, 4.6, 8.0], [10.43, 6.25, 4.24], [3.61, 9.46, 5.88], [1.4, 1.08, 10.3], [10.79, 8.79, 0.15], [9.85, 3.94, 10.34], [5.23, 3.42, 3.93]]}}, "density": {"method": "The volume that VASP's r²SCAN+rVV10 gave after the learned potential's quench.", "known_error": "It was 4% from the measured density (root mean square) in 45 oxide glasses and dense films.", "g_per_cm3": 7.83}, "thermal_conductivity": {"method": "Calculated by the harmonic theory of Allen and Feldman, in r²SCAN+rVV10 without spin, by our plane-wave PAW DFT code. That relaxed the cell's atoms again at its volume, to 0.003 eV/Å, and found its force constants by perturbation theory, at 500 eV and Γ. They were interpolated to 4×4×4 wavevectors, with the long-ranged forces of the Born charges. A mode's diffusivity sums its couplings to the others by the heat flux, and we gave that sum's delta function a Gaussian's standard deviation of 1.1 meV, which is four spacings of the lower half of the modes. The modes have Bose–Einstein statistics, and the structure is frozen at every temperature. Anharmonicity, the long free paths of sound waves, any electrons' heat and a film's interfaces are left out.", "known_error": "It usually reads low, and it failed its check on films. For about 55 bulk oxide glasses at room temperature, it gave a median 0.8 of the measured value, and 0.65 to 1.1 for eight in ten. About a quarter of those were measured as diffusivities, which we multiplied by our own heat capacities. For 19 oxide and nitride films the median was 0.8 too, but that range was 0.5 to 1.6, and it predicted the changes between one laboratory's films no better than assuming none. In–Zn and In–Ga–Zn oxides read 0.45 to 0.75, and no oxide of Hf or Zr could be checked. Other temperatures are nearly unchecked, and the cold values can be much lower still, as Si₃N₄'s was at 100 K.", "at_300_k_w_per_m_k": 0.666, "along_x_y_and_z_at_300_k_w_per_m_k": [0.656, 0.657, 0.687], "by_temperature_w_per_m_k": {"100 K": 0.355, "150 K": 0.472, "200 K": 0.558, "250 K": 0.621, "300 K": 0.666, "400 K": 0.725, "500 K": 0.758, "600 K": 0.778}}, "dielectric_response": {"method": "Perturbation theory in r²SCAN+rVV10 by our DFT code, on a shifted 2×2×2 mesh, with the ions' part from the harmonic modes at Γ. One soft mode can dominate that part in a cell.", "known_error": "These weren't themselves checked against measurements. In 356 oxide cells both constants were a median 2% above those of a method in VASP, whose static constant erred by about 25% against measured oxides. That one was 1.6 to 1.8 times too high for five of nine films with much La or Zr, and only 0.4 to 0.6 of the four highest measured constants, those of Nb₂O₅, SrTa₂O₆, LaLuO₃ and a bismuth borate.", "electronic_dielectric_constant": 4.24, "static_dielectric_constant": 21.1, "mean_born_charges_e": {"Hf": 5.07, "La": 4.46, "O": -2.35, "W": 5.78}}, "run_times": ["r²SCAN+rVV10 relaxation, perturbation theory with a field and Allen–Feldman sums in our DFT code (99 atoms): 813 s on 16 vCPUs (AMD EPYC)."]}